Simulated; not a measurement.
{"formula": "Mo5Al", "space_group": "C2/m", "property": "Bader charges", "method": {"name": "r²SCAN, with Bader's analysis of the density", "program": "our DFT code", "known_error": "In our tests on over 100 crystals, our DFT code's and VASP's mean charges of an element differed by 0.01 e in the median, and by about 0.3 e at most, in perchlorates, where our DFT code's match a calculation with all the electrons."}, "notes": ["Sites are numbered by element in the order of the structure's list, and are given only where an element's atoms differ by 0.05 e or more.", "A Bader charge is not an oxidation state: in a salt it's usually smaller, and in an alloy it also counts how the atoms share the space.", "Our own script averages the atoms' charges, and gives any maximum of the density on a bond between two like atoms of a non-metal or metalloid to those atoms.", "Electrons between the atoms, as in an electride, count as an atom's unless the density has a maximum there."], "values": {"mean_charges_e": {"Mo": -0.17, "Al": 0.86}, "charges_of_unlike_sites_e": {"Mo1": 0.0, "Mo2": -0.22, "Mo3": -0.21}, "mean_basin_volumes_Å3": {"Mo": 16.5, "Al": 10.3}}, "structure": {"cell": {"a": 9.868, "b": 3.148, "c": 6.313, "beta": 108.82}, "sites": [["Mo", "2a", 0, 0, 0], ["Mo", "4i", 0.3251, 0, 0.667], ["Mo", "4i", 0.3323, 0, 0.1612], ["Al", "2c", 0, 0, 0.5]], "relaxed_in": "r²SCAN", "starting_structure": "a calculated one from the Alexandria database"}, "ground_state": {"method": "r²SCAN", "program": "our DFT code", "energy_above_hull_meV_per_atom": 89, "magnetic_order": "none"}, "run_times": {"this_property": ["Our DFT code, r²SCAN single point with Bader charges (6 atoms, 972 k-points): 64 s on 4 vCPUs (Intel Xeon)."]}}